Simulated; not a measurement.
{"formula": "CeIrGaH", "space_group": "P4/nmm", "property": "a calculation that gave no result", "of": {"calculation": "magnetocrystalline anisotropy", "settings": {"functional": "r2SCAN", "self-consistent": false}}, "method": {"name": "magnetocrystalline anisotropy, for the crystal as relaxed in r²SCAN", "program": "dft"}, "notes": ["The remaining notes are on the crystal's structure and ground state.", "r²SCAN leaves the 4f electron of trivalent Ce at the Fermi level, which can make an insulator a metal. A partly filled 4f shell has several states in r²SCAN, and a calculation can end in one that is up to 0.1 eV per atom above the lowest.", "r²SCAN can give a metal moments that are too large, or that the real one lacks, and can choose the wrong order."], "caution": "The crystal's structure or ground state is in some doubt; see the notes after the results.", "structure": {"origin_choice": 2, "cell": {"a": 4.22, "c": 7.313}, "sites": [["Ce", "2c", 0.25, 0.25, 0.3289], ["Ir", "2a", 0.75, 0.25, 0], ["Ga", "2c", 0.25, 0.25, 0.8182], ["H", "2b", 0.75, 0.25, 0.5]], "relaxed_in": "r²SCAN", "starting_structure": "a calculated one, made by putting other elements into a structure from the Materials Project or the Crystallography Open Database and relaxing it with the learned potential PET-OMat"}, "ground_state": {"method": "r²SCAN", "program": "dft", "energy_above_hull_meV_per_atom": 33, "magnetic_order": "ferromagnetic", "kind_of_order_is_decided_in_this_method": false}, "notes_on_the_results": {"notes": ["The anisotropy is not settled, since the spins' response to spin–orbit coupling could not be solved.", "The remaining notes are on the crystal's structure and ground state.", "The magnetic order is undecided, since the lowest states are too close to rank with confidence."]}, "run_times": {"this_calculation": ["r²SCAN single point with force-theorem magnetic anisotropy, stopped by an error (8 atoms, 405 k-points, spin-polarised): 42 s on 16 vCPUs (Intel Xeon)."]}}